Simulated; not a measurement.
{"formula": "La2Pr2O4Se3", "space_group": "Amm2", "property": "refractive index and optical absorption", "method": {"name": "r²SCAN by independent particles, moved to HSE06's gap, without excitons, local fields, phonons or spin–orbit coupling", "program": "our DFT code", "known_error": "We have no test with 4f electrons held in the core, and in our tests on 54 other crystals with direct gaps over 1.2 eV, it missed the refractive index measured below the gap by 3% on average."}, "notes": ["The onsets share the error of HSE06's gap. In our tests on six semiconductors with 4f electrons in the core, HSE06's gap was narrower than the measured one, mostly an edge of absorption, by 0.35 eV on average and by up to 0.6.", "Coordinates of k are in the reciprocal axes of the conventional cell.", "The remaining notes are on the crystal's structure and ground state.", "Pr is calculated as trivalent, with its 4f electrons held in the core, so their moment and levels are left out. Its PAW file is pslibrary's, regenerated with an added f projector that was set by agreement with VASP.", "Pr's filled 4f level can really lie above the anions' bands, and narrow the gap greatly.", "The gap in r²SCAN is typically 20 to 30% too narrow, by our tests."], "values": {"refractive_index_at_long_wavelengths": 2.6, "electronic_permittivity": 6.77, "refractive_index_at_589_nm": 3.11, "refractive_index_at_589_nm_by_polarisation": {"along a": 4.25, "along b": 2.39, "along c": 2.31}, "birefringence_at_long_wavelengths": 0.949, "birefringence_at_589_nm": 1.941, "abbe_number": null, "onset_of_direct_absorption_at_1_per_μm_eV": 2.36, "onset_above_band_gap_eV": 0.13, "onset_of_direct_absorption_at_10_per_μm_eV": 2.46, "direct_absorption_at_589_nm_per_μm": 0, "efficiency_of_an_ideal_solar_cell_0.5_μm_thick_by_direct_absorption_percent": 14.4}, "structure": {"cell": {"a": 8.551, "b": 4.08, "c": 13.171}, "sites": [["La", "2a", 0, 0, 0], ["La", "2b", 0.5, 0, 0.0185], ["Pr", "4c", 0.236, 0, 0.6846], ["O", "2a", 0, 0, 0.5865], ["O", "2b", 0.5, 0, 0.6162], ["O", "4c", 0.244, 0, 0.0888], ["Se", "2a", 0, 0, 0.3081], ["Se", "4c", 0.3547, 0, 0.3542]], "relaxed_in": "r²SCAN", "starting_structure": "a calculated one from the Open Quantum Materials Database"}, "ground_state": {"method": "r²SCAN", "program": "our DFT code", "energy_above_hull_meV_per_atom": 0, "magnetic_order_without_4f_moments": "none"}, "notes_on_the_results": {"notes": ["Every transition is moved up by 0.50 eV, which makes the least direct gap 2.30 eV, as in HSE06. The band gap in HSE06 is 2.23 eV, and without phonons nothing is absorbed between the two.", "The transition across r²SCAN's least direct gap, at the zone-boundary point k = (0.5, 0, 0), is weak: its Kane energy 2|p|²/m is 0.03 eV, as a mean over polarisations (0.00 along a, 0.10 along b and 0.00 along c). The first transition at that point whose mean Kane energy is 1 eV or more lies 0.08 eV higher.", "Some polarisation reaches 1 per μm at 2.35 eV, and at 3.50 eV all of them do, a spread of 1.15 eV. By axis, it is first reached at 2.35 eV along a, 3.50 eV along b and 3.49 eV along c.", "Up to 9 eV, the mean ε₂, smoothed by 0.1 eV, has peaks of 14 at 2.7 eV and 7.4 at 7.6 eV.", "The mean index rises by 1.4298 from 656 to 486 nm, for an Abbe number of 1.5, which doesn't count, since the crystal absorbs at or near those wavelengths.", "Sunlight (AM1.5G) offers 10.0 mA/cm² above the band gap of 2.23 eV, of which a film 500 nm thick on a mirror, with no reflection at its front, absorbs 8.1 by direct transitions. With only the radiative loss of a perfect absorber with that gap, a film's efficiency would be 14.4%.", "Local fields, which are strong in a molecule or a molecular ion, would lower the index most along its bonds, and can halve the birefringence. The 4f electrons of Pr are held in the core, so every transition from or to them is missing, and the real crystal can absorb light below these onsets. r²SCAN misplaces the f levels of La, so the transitions from or to them are unreliable."]}, "run_times": {"this_property": ["Our DFT code, HSE06 single point with band energies (11 atoms, 48 k-points, bands at 2 k-points): 3.3 min on 16 vCPUs (Intel Xeon).", "Our DFT code, r²SCAN single point with independent-particle optics (11 atoms, 96 k-points, 137 bands, k·p interpolation between the k-points): 2.9 min on 4 vCPUs (Intel Xeon).", "Our DFT code, r²SCAN single point with independent-particle optics (11 atoms, 96 k-points, 1 k-point for the optics, 53 empty bands): 78 s on 4 vCPUs (Intel Xeon).", "Together these used 70 vCPU-minutes."]}}